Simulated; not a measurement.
{"formula": "KNa2Sb", "space_group": "Fm-3m", "property": "effective masses", "method": {"name": "r²SCAN+rVV10 without spin–orbit coupling or phonons, as the bare bands' conductivity masses, averaged over each edge's carriers at 300 K", "program": "The DFT code and BoltzTraP2 26.3.1", "known_error": "In our tests against HSE06 with spin–orbit coupling, r²SCAN's mean masses were 8% off for the electrons of 12 semiconductors and 13% off for the holes of nine, which were mostly too light."}, "notes": ["The distance to the next band is the least at one k-point, among the states within 0.1 eV of the edge.", "Spin–orbit coupling on its heavy atoms can change the masses markedly.", "Spin–orbit coupling splits a degenerate valence top, and in our tests on nine cubic crystals made the holes' density-of-states mass 1.8 times lighter.", "The remaining notes are on the crystal's structure and ground state.", "The gap in r²SCAN+rVV10 is typically 20 to 30% too narrow, by our tests.", "With spin–orbit coupling a gap in r²SCAN+rVV10 is usually too narrow, so it needn't be nearer the real one than the gap without."], "structure": {"cell": {"a": 7.669}, "sites": [["K", "4a", 0, 0, 0], ["Na", "8c", 0.25, 0.25, 0.25], ["Sb", "4b", 0.5, 0.5, 0.5]], "relaxed_in": "r²SCAN+rVV10", "starting_structure": "a calculated one from the Materials Project"}, "values": {"electron_mass_mₑ": 0.15, "electron_density_of_states_mass_mₑ": 0.14, "effective_density_of_conduction_states_at_300_K_per_cm3": 1.3e+18, "conduction_bottom_at": "Γ", "distance_to_the_next_conduction_band_eV": 1.56, "hole_mass_mₑ": 0.9, "hole_density_of_states_mass_mₑ": 1.7, "effective_density_of_valence_states_at_300_K_per_cm3": 5.6e+19, "valence_top_at": "Γ", "distance_to_the_next_valence_band_eV": 0.0}, "ground_state": {"method": "r²SCAN+rVV10", "program": "dft", "energy_above_hull_meV_per_atom": 0, "magnetic_order": "none"}, "notes_on_the_results": {"notes": ["Three bands meet at the valence top."]}, "run_times": {"this_property": ["r²SCAN+rVV10 single point with band energies, 6 runs (4 atoms, 5×5×5 k-mesh): from 5 s (bands at 29 k-points) to 10 s (bands at 320 k-points) on 4 vCPUs (AMD EPYC), summing to 42 s.", "BoltzTraP2, band interpolation and Boltzmann transport (4 atoms, 4 bands, 162 irreducible k-points): 9 s on 4 vCPUs (Intel Xeon).", "Together these used 3.4 vCPU-minutes."]}}